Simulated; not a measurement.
{"formula": "Sm3Co2Ge4", "space_group": "C2/m", "property": "magnetic ground state among collinear orders", "method": {"name": "r²SCAN", "program": "our DFT code", "known_error": "On metals of V to Ni other than oxides and halides in our tests, it told rightly whether a magnet has a net moment or is an antiferromagnet in 82 of 96, made strong magnets' net moments 14% too large on average, and gave moments to 13 of 22 that have no magnetic order. Its competing phases and elements may have used one too. Put on one zero, their energies agreed within 0.13 meV per atom in nine of ten, but about one magnetic run in fifty ended in another state."}, "notes": ["The moments are spins alone, and a site's is that within a sphere whose radius is about 0.4 of its atom's shortest bond.", "Sm is calculated as trivalent, with its 4f electrons held in the core, so their moment and levels are left out. Its PAW file is pslibrary's, regenerated with an added f projector that was set by agreement with VASP.", "r²SCAN puts the magnetic metals Cr, Fe and Co too low in energy beside many of their compounds, so one that has been made can seem unstable, most of all where that element is among its competing phases.", "r²SCAN can give a metal moments that are too large, or that the real one lacks, and can choose the wrong order."], "caution": "Some of these results are doubtful; see the notes after them.", "values": {"magnetic_order_without_4f_moments": "antiferromagnetic", "kind_of_order_is_decided_in_this_method": true, "net_moment_without_4f_moments_μB_per_formula_unit": 0.0, "site_moments_without_4f_moments_μB": {"Co": [1.3, -1.3]}, "list_of_orders": [{"order": "the ground state's order (spins opposed in half of the Co–Co pairs at 3.10 Å, all at 5.20 Å and all at 6.06 Å)", "energy_meV_per_magnetic_atom": -27}, {"order": "spins opposed in half of the Co–Co pairs at 3.10 Å, none at 5.20 Å and all at 6.06 Å", "energy_meV_per_magnetic_atom": -18.3}, {"order": "spins opposed in half of the Co–Co pairs at 3.10 Å, all at 5.20 Å and none at 6.06 Å", "energy_meV_per_magnetic_atom": -18.2}, {"order": "spins opposed in none of the Co–Co pairs at 3.10 Å, all at 5.20 Å and none at 6.06 Å", "energy_meV_per_magnetic_atom": -14.5}, {"order": "parallel spins", "energy_meV_per_magnetic_atom": 0}, {"order": "spins opposed in all of the Co–Co pairs at 3.10 Å, none at 5.20 Å and none at 6.06 Å", "energy_meV_per_magnetic_atom": 8.2}]}, "structure": {"cell": {"a": 10.876, "b": 4.194, "c": 8.18, "beta": 107.94}, "sites": [["Sm", "2a", 0, 0, 0], ["Sm", "4i", 0.3774, 0, 0.3096], ["Co", "4i", 0.3087, 0, 0.6352], ["Ge", "4i", 0.1031, 0, 0.399], ["Ge", "4i", 0.2882, 0, 0.9203]], "relaxed_in": "r²SCAN", "starting_structure": "a calculated one from the Materials Project"}, "ground_state": {"method": "r²SCAN", "program": "our DFT code", "energy_above_hull_meV_per_atom": 27}, "notes_on_the_results": {"notes": ["By their coarse meshes of k-points, the list's energies can be several meV off.", "Spins are opposed in half of the Co–Co pairs at 3.03 Å and in all at 4.19 Å. The spins form (110) layers 1.5 to 2.4 Å apart, two up and two down.", "This is the lowest state found from 13 collinear starts. The list's distances and energies, per Co, are from rougher runs with fewer k-points, on the structure relaxed from parallel spins. With the two compared states relaxed and with the full k-points, this state lies 36 meV per Co below parallel spins. The list leaves out further states, from −8.2 up.", "By our own fit to the orders' energies, the couplings compete. So a non-collinear order, which this search leaves out, may be lower.", "In its magnetic order, a distortion shifts atoms by up to 0.01 Å, which is averaged out in the structure that is given."]}}